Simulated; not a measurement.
{"formula": "La3IrPt2Sn3", "space_group": "P-62m", "property": "plasma frequency and Fermi velocity", "method": {"name": "r²SCAN", "program": "The DFT code and BoltzTraP2 26.3.1", "known_error": "In our tests on 28 metals, its plasma frequencies missed the measured ones by 13% in the median and were mostly too high, most of all in the magnets Fe and FeSn, at 1.7 and 2.6 times the measured."}, "notes": ["BoltzTraP2 interpolated the bands from 228 irreducible k-points. The sums over the Fermi surface are at 300 K, without spin–orbit coupling. The plasma frequency is Drude's, unscreened. All electrons are taken to have one mean free path λ, which isn't calculated. Correlations that make electrons heavier are left out."], "structure": {"cell": {"a": 7.663, "c": 4.184}, "sites": [["La", "3f", 0.4133, 0, 0], ["Ir", "1a", 0, 0, 0], ["Pt", "2d", "1/3", "2/3", 0.5], ["Sn", "3g", 0.7563, 0, 0.5]], "relaxed_in": "r²SCAN", "starting_structure": "a calculated one from the Open Quantum Materials Database"}, "values": {"plasma_frequency_eV": 2.78, "rms_fermi_velocity_1e5_m_per_s": 4.86, "resistivity_times_mean_free_path_1e-16_ohm_m2": 32.7, "lowest_plasma_frequency_eV": 2.42, "highest_plasma_frequency_eV": 3.4, "resistivity_times_mean_free_path_along_best_axis_1e-16_ohm_m2": 22.7, "resistivity_times_mean_free_path_along_worst_axis_1e-16_ohm_m2": 42.0}, "ground_state": {"method": "r²SCAN", "program": "dft", "energy_above_hull_meV_per_atom": 0, "magnetic_order": "none"}, "notes_on_the_results": {"notes": ["The plasma frequency is 2.42 eV in the ab plane and 3.40 along c, with a root mean square of 2.78. On their own k-mesh, these sums have 0.30 states per eV and atom at the Fermi level.", "The resistivity times λ is 42.0 × 10⁻¹⁶ Ω m² in the ab plane and 22.7 along c, with a harmonic mean of 32.7."]}, "run_times": {"this_property": ["r²SCAN single point with band energies (9 atoms, 250 k-points, bands at 42 k-points): 26 s on 4 vCPUs (AMD EPYC).", "r²SCAN single point with band energies, 4 runs (9 atoms, 250 k-points): from 16 s (bands at 108 k-points) to 25 s (bands at 320 k-points) on 16 vCPUs (AMD EPYC), summing to 85 s.", "BoltzTraP2, band interpolation and Boltzmann transport, 3 runs (9 atoms, 5 bands): from 3 s (42 irreducible k-points) to 4 s (228 irreducible k-points) on 4 vCPUs (Intel Xeon), summing to 10 s.", "Together these used 25 vCPU-minutes."]}}